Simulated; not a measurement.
{"material": "Fm-3m HfC(100) on P6₃/mmc Nb₄AlC₃(0001)", "family": "joints between two conductors", "design": {"substrate": "Nb4AlC3", "film": "HfC", "fit": 1}, "method": "One abrupt interface between two stoichiometric slabs in vacuum, at 0 K, with the film strained to the substrate. Indices are on the axes of each space group's standard setting. Each crystal was relaxed beforehand in r²SCAN+rVV10 in VASP. The learned potential PET-MAD ranked its faces and endings, and with D3 chose the arrangement, and but for magnetic metals and some other magnets set the film's thinning and inner displacements and each slab's far face, which DFT holds as they are. r²SCAN+rVV10 in our DFT code (PAW, 480 eV, dipole correction) relaxed up to 6 Å on each side of the interface, and the same atoms of each slab alone, for up to three pairs of endings. The values are those of the pair with the highest work of separation less the cost of its two cuts, which is the potential's less what the bare slabs gain in DFT.", "check_against_measurements": {"summary": "The works were compared with published values for 30 pairs. The 6 pairs of solid elements, whose values rest on estimated surface energies, were 0.27 J/m² off (root mean square), but the 24 of a metal on a carbide, nitride or boride, mostly measured as liquid drops and then raised by 28% (the median by which the solid metals' calculated surface energies exceed their liquids' measured surface tensions), were 1.3 J/m² too high on average, and their differences hardly beat predicting none (1.15 against 1.26 J/m²). The work functions of 41 faces, nearly all of elements, were 0.31 eV off, and 0.11 eV too low on average. Works between other compounds, and the distance, are unchecked. About a fifth of the library was added after this comparison: most of its magnets, ordered alloys and semimetals, every crystal of over 24 atoms, and those with Pr, Nd or a noble gas.", "properties": {"work of separation": {"bar": "missed, with an error in a change of 1.18 J/m², against a bar of 0.45 and 1.44 for predicting no change", "least_change_taken_as_resolved": "1.45 J/m²"}, "contact potential": {"bar": "missed, with an error in a change of 0.41 eV, against a bar of 0.30 and 0.82 for predicting no change", "least_change_taken_as_resolved": "0.45 eV"}}}, "warnings": ["Nothing tests how far the two crystals would react in time, or whether this interface could be grown. Other faces, endings or oxygen contents can give very different values."], "substrate": {"formula": "Nb4AlC3", "space_group": "P6_3/mmc", "lattice_lengths_A": [3.135, 3.135, 24.262], "face": "(0001)", "cells_in_the_ending": 1, "outer_planes_before_relaxing": "Nb, C at 1.2 Å, Nb at 2.5 Å", "on_the_relaxed_bare_face": "each element's outermost atom lies at a depth of 0.0 Å for Nb, 1.1 Å for C and 9.8 Å for Al", "bare_work_function_eV": 4.57}, "film": {"formula": "HfC", "space_group": "Fm-3m", "lattice_lengths_A": [4.632, 4.632, 4.632], "face": "(100)", "cells_in_the_ending": 1, "outer_planes_before_relaxing": "HfC, HfC at 2.3 Å", "on_the_relaxed_bare_face": "each element's outermost atom lies at a depth of 0.0 Å for C and 0.1 Å for Hf", "note": "The lattice lengths are the unstrained crystal's, and the bare levels the strained film's.", "bare_work_function_eV": 4.14}, "fit": "5 cells of HfC(100) on 6 of Nb₄AlC₃(0001), with [011] along [11-20], in 51.1 Å² and 98 atoms; the film is strained by −0.5% and −4.3% in the plane and +0.9% along its normal", "values": {"work_of_separation_J_per_m2": 3.37, "shortest_distance_across_A": 2.37, "contact_potential_eV": -0.43}, "standard_errors": {}, "definitions": {"work_of_separation_J_per_m2": "The energy to part the interface into two relaxed slabs, with the film still strained.", "shortest_distance_across_A": "The shortest distance between an atom of the substrate and one of the film.", "contact_potential_eV": "The film's work function less the substrate's, on the bare faces that join."}, "search": ["the learned potential PET-MAD, with D3's dispersion, relaxed 32 placings of 2 pairs of endings, and has a work of separation of 4.07 J/m² for this one", "Nb₄AlC₃ ends, before relaxing and in one cell of its face, in Nb, C at 1.2 Å, Nb at 2.5 Å", "HfC ends, before relaxing and in one cell of its face, in HfC, HfC at 2.3 Å"], "other_endings": ["in the same DFT with Nb₄AlC₃ ending in Al, Nb at 2.3 Å, which ranks 0.51 J/m² behind: contact potential −0.18 eV and work of separation 2.86 J/m², with a bare work function of 4.32 eV for Nb₄AlC₃ and C–Al nearest across (its joined cell's furthest atom, of Al, moved 1.73 Å; less sure, for a rearranged joined cell)"], "bonding": "shortest distance across 2.37 Å (C–Nb, the film's atom first); contacts within 1.17 times their covalent radii and 0.7 Å of both atoms' shortest: C–Nb 19.6 per nm² at 2.37–2.64 Å, Hf–Nb 11.7 per nm² at 2.73–2.99 Å", "structure": {"cell_A": [[3.135, 0.0, 0.0], [0.0, 16.291, 0.0], [0.0, 0.0, 35.84]], "symbols": "Al Nb C Nb C Nb C Nb Al Nb C Nb C Nb C Nb Al Nb C Nb C Nb C Nb Al Nb C Nb C Nb C Nb Al Nb C Nb C Nb C Nb Al Nb C Nb C Nb C Nb Hf C Hf C Hf C Hf C Hf C Hf C Hf C Hf C Hf C Hf C Hf C Hf C Hf C Hf C Hf C Hf C Hf C Hf C Hf C Hf C Hf C Hf C Hf C Hf C Hf C", "substrate_atoms": 48, "positions_from_the_learned_potential_A": [[1.57, 0.9, 7.14], [3.13, 0.0, 9.35], [3.13, 1.81, 10.52], [1.57, 0.91, 11.82], [3.13, 0.03, 13.13], [3.13, 1.82, 14.54], [1.57, 0.86, 15.85], [3.13, 16.03, 16.92], [0.01, 3.62, 7.14], [1.57, 2.72, 9.35], [1.57, 4.53, 10.52], [3.13, 3.62, 11.82], [1.57, 2.73, 13.18], [1.57, 4.52, 14.57], [3.13, 3.59, 15.91], [1.57, 2.58, 17.09], [1.57, 6.33, 7.14], [3.13, 5.43, 9.35], [3.13, 7.24, 10.52], [1.57, 6.34, 11.82], [3.13, 5.43, 13.2], [3.13, 7.23, 14.57], [1.57, 6.41, 15.94], [3.13, 5.43, 17.07], [0.01, 9.05, 7.14], [1.57, 8.15, 9.35], [1.57, 9.96, 10.52], [3.13, 9.05, 11.82], [1.57, 8.12, 13.17], [1.57, 9.92, 14.48], [3.13, 9.13, 15.87], [1.57, 8.32, 17.1], [1.57, 11.76, 7.14], [3.13, 10.86, 9.35], [3.13, 12.67, 10.52], [1.57, 11.77, 11.82], [0.0, 10.83, 13.13], [3.13, 12.67, 14.38], [1.56, 11.78, 15.62], [3.13, 11.11, 16.89], [0.01, 14.48, 7.14], [1.57, 13.58, 9.35], [1.57, 15.39, 10.52], [3.13, 14.48, 11.82], [1.57, 13.59, 13.1], [1.57, 15.42, 14.39], [3.13, 14.43, 15.62], [1.57, 13.59, 16.85], [0.0, 13.59, 28.61], [1.57, 11.96, 28.7], [1.57, 11.96, 26.33], [0.0, 13.59, 26.39], [0.0, 13.59, 24.04], [1.57, 11.96, 24.04], [1.57, 11.98, 21.77], [0.0, 13.59, 21.58], [0.0, 13.59, 19.31], [1.57, 11.94, 18.7], [0.0, 10.33, 28.61], [1.57, 8.7, 28.7], [1.57, 8.71, 26.33], [0.0, 10.33, 26.39], [0.0, 10.34, 24.04], [1.57, 8.71, 24.04], [1.57, 8.7, 21.76], [0.0, 10.36, 21.68], [0.0, 10.23, 19.49], [1.57, 8.66, 19.36], [0.0, 7.08, 28.61], [1.57, 5.44, 28.7], [1.57, 5.45, 26.33], [0.0, 7.07, 26.39], [0.0, 7.08, 24.04], [1.57, 5.45, 24.04], [1.57, 5.45, 21.78], [0.0, 7.07, 21.72], [0.0, 7.07, 19.53], [1.57, 5.44, 19.08], [0.0, 3.82, 28.61], [1.57, 2.19, 28.7], [1.57, 2.19, 26.33], [0.0, 3.82, 26.39], [0.0, 3.82, 24.04], [1.57, 2.19, 24.04], [1.57, 2.19, 21.76], [0.0, 3.83, 21.73], [0.0, 3.82, 19.55], [1.57, 2.23, 19.36], [0.0, 0.56, 28.61], [1.57, 15.22, 28.7], [1.57, 15.22, 26.33], [0.0, 0.56, 26.39], [0.0, 0.56, 24.04], [1.57, 15.22, 24.04], [1.57, 15.21, 21.78], [0.0, 0.54, 21.68], [0.01, 0.67, 19.5], [1.57, 15.25, 18.66]], "relaxed_positions_A": [[1.57, 0.9, 7.14], [3.13, 0.0, 9.35], [3.13, 1.81, 10.52], [1.57, 0.91, 11.82], [3.13, 0.02, 13.14], [3.13, 1.81, 14.54], [1.57, 0.85, 15.82], [3.13, 16.04, 16.94], [0.01, 3.62, 7.14], [1.57, 2.72, 9.35], [1.57, 4.53, 10.52], [3.13, 3.62, 11.82], [1.57, 2.73, 13.17], [1.57, 4.5, 14.57], [3.13, 3.58, 15.88], [1.57, 2.59, 17.06], [1.57, 6.33, 7.14], [3.13, 5.43, 9.35], [3.13, 7.24, 10.52], [1.57, 6.34, 11.82], [3.13, 5.43, 13.19], [3.13, 7.23, 14.57], [1.57, 6.38, 15.89], [3.13, 5.43, 17.04], [0.01, 9.05, 7.14], [1.57, 8.15, 9.35], [1.57, 9.96, 10.52], [3.13, 9.05, 11.82], [1.57, 8.13, 13.17], [1.57, 9.92, 14.49], [3.13, 9.12, 15.84], [1.57, 8.29, 17.07], [1.57, 11.76, 7.14], [3.13, 10.86, 9.35], [3.13, 12.67, 10.52], [1.57, 11.77, 11.82], [-0.0, 10.84, 13.13], [3.13, 12.66, 14.41], [1.57, 11.78, 15.64], [3.13, 11.08, 16.9], [0.01, 14.48, 7.14], [1.57, 13.58, 9.35], [1.57, 15.39, 10.52], [3.13, 14.48, 11.82], [1.57, 13.58, 13.1], [1.57, 15.4, 14.42], [3.13, 14.44, 15.62], [1.57, 13.59, 16.85], [-0.0, 13.6, 28.66], [1.57, 11.96, 28.75], [1.57, 11.97, 26.38], [-0.0, 13.59, 26.44], [-0.0, 13.6, 24.08], [1.57, 11.97, 24.08], [1.57, 11.98, 21.79], [-0.0, 13.6, 21.61], [-0.0, 13.59, 19.32], [1.57, 11.93, 18.76], [-0.0, 10.34, 28.66], [1.57, 8.71, 28.75], [1.57, 8.71, 26.38], [-0.0, 10.34, 26.44], [-0.0, 10.34, 24.08], [1.57, 8.71, 24.08], [1.57, 8.7, 21.78], [-0.0, 10.35, 21.7], [-0.0, 10.21, 19.5], [1.57, 8.65, 19.41], [-0.0, 7.08, 28.66], [1.57, 5.45, 28.75], [1.57, 5.45, 26.38], [-0.0, 7.08, 26.44], [-0.0, 7.08, 24.08], [1.57, 5.45, 24.08], [1.57, 5.45, 21.83], [-0.0, 7.07, 21.76], [-0.0, 7.05, 19.55], [1.57, 5.44, 19.16], [-0.0, 3.82, 28.66], [1.57, 2.19, 28.75], [1.57, 2.19, 26.38], [-0.0, 3.82, 26.44], [-0.0, 3.82, 24.08], [1.57, 2.19, 24.08], [1.57, 2.2, 21.79], [-0.0, 3.83, 21.76], [-0.0, 3.84, 19.56], [1.57, 2.25, 19.42], [-0.0, 0.56, 28.66], [1.57, 15.22, 28.75], [1.57, 15.23, 26.38], [-0.0, 0.56, 26.44], [-0.0, 0.56, 24.08], [1.57, 15.23, 24.08], [1.57, 15.22, 21.79], [-0.0, 0.55, 21.71], [-0.0, 0.69, 19.5], [1.57, 15.26, 18.71]], "largest_force_eV_per_A": 0.034}, "run_times": ["structure search with the learned potential PET-MAD and D3 (98 atoms): 130 s on 16 vCPUs (AMD EPYC).", "r²SCAN+rVV10 relaxation of a slab in our DFT code, 5 runs (48 to 98 atoms): 48 to 452 s each on 16 vCPUs (AMD EPYC, Intel Xeon).", "r²SCAN+rVV10 single point of a slab in our DFT code, 5 runs (48 to 98 atoms): 15 to 201 s each on 16 vCPUs (AMD EPYC, Intel Xeon)."]}